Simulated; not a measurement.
{"formula": "CdSe", "space_group": "P6_3mc", "property": "relaxed structure and ground state", "method": {"name": "PBE+D3", "program": "dft", "in_general": "The crystal is relaxed with density functional theory in a plane-wave PAW code, using PBE+D3, with spin. That is PBE, a GGA functional, with the D3(BJ) correction for dispersion forces. DFT starts from a learned potential's guess (PET-MAD or PET-OMat) where that lies near the starting structure, and from the starting structure too where the guess goes far. A few collinear magnetic orders are tried wherever a moment survives, and the relaxation keeps the starting symmetry unless such an order lowers it. All this is at 0 K, for perfectly ordered crystals, without zero-point energy, spin–orbit coupling or a Hubbard U."}, "structure": {"cell": {"a": 4.322, "c": 7.062}, "sites": [["Cd", "2b", "1/3", "2/3", 0], ["Se", "2b", "1/3", "2/3", 0.3754]], "relaxed_in": "PBE+D3", "starting_structure": "a measured one from the Crystallography Open Database", "before_relaxation": {"space_group": "P6_3mc", "cell": {"a": 4.299, "c": 7.01}, "sites": [["Cd", "2b", "1/3", "2/3", 0], ["Se", "2b", "1/3", "2/3", 0.3768]]}}, "values": {"volume_Å3_per_atom": 28.56, "density_g_per_cm3": 5.56, "formation_energy_eV_per_atom": -0.557, "band_gap_eV": 0.63, "least_direct_gap_eV": 0.63, "magnetic_order": "none"}, "measured": ["Measured at an unlisted temperature: a = 4.299 Å and c = 7.010 Å (Freeman et al., Acta Crystallographica A, 1977; COD 9016056). The relaxed volume is 1.8% larger. In the measured cell, the relaxed fractional coordinates put every atom within 0.01 Å of its measured place."], "notes_on_the_results": {"notes": ["Relaxed CdSe: space group P6_3mc, 4 atoms in the primitive cell, 28.56 Å³ per atom, 5.56 g/cm³", "Neighbours: Cd has 4 Se at 2.65 Å [CdSe₄ tetrahedron]. Se has 4 Cd at 2.65 Å.", "Formation energy: −0.557 eV per atom, from hcp Cd (space group P6_3/mmc) and trigonal Se (space group P3_121).", "Magnetism: no moments survive from a start with parallel spins.", "Band gap (PBE+D3): 0.63 eV, direct, at Γ."]}, "run_times": {"this_calculation": ["PBE+D3 single point, 3 runs (4 atoms): from 4 s (600 k-points) to 5 s (486 k-points) on 4 vCPUs (Intel Xeon), summing to 14 s.", "PBE+D3 relaxation (4 atoms, 196 k-points, 4 steps): 7 s on 4 vCPUs (Intel Xeon).", "PBE+D3 single point with band energies, 2 runs (4 atoms, 245 k-points): 3 s (bands at 3 k-points) and 8 s (bands at 112 k-points) on 4 vCPUs (Intel Xeon).", "s-dftd3, D3 dispersion energies at several volumes (4 atoms): 1 s on 4 vCPUs (AMD EPYC).", "Together these used 2.2 vCPU-minutes."]}}